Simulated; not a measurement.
{"material": "amorphous SiO₂/largely crystalline HfO₂ with an oxide layer of 75% Th and 25% Ge", "family": "dipole layers between amorphous silica and largely crystalline hafnia", "design": {"dopant": "Ge", "codopant": "Th", "share": 75}, "added_cations_1e14_per_cm2": {"Ge": 1.81, "Th": 5.44}, "method": "Learned potentials made this structure. NEP89 quenched the two films, and PET-MAD relaxed them, and then, with every mass set to 25 u, melted the middle of the stack at 5000 K, held it at 3200 K for 4.5 ps, cooled it to 1400 K in 9 ps and then to 100 K, and relaxed it. r²SCAN at 500 eV (PAW, Γ point, dipole correction) then relaxed it for up to 12 steps, towards 0.12 eV/Å. Atoms tagged 0 stayed where the potentials put them, and those tagged 2 moved as one body. The undoped stacks' and crystalline oxides' values were calculated beforehand in the DFT code, with the same PAW files. A threshold shift is the vacuum step of a blank, which is the same stack with a layer of HfO₂, less this stack's.", "check_against_measurements": "This method missed its check: for six elements, differences between mean shifts were 0.32 V off, where 0.25 was allowed and predicting no change gives 0.44. That supports a large change's direction, and not its size. The other quantities are unchecked. No measured shift was compared for Ge. No measured shift was compared for Th.", "limits": "There is no silicon channel, gate metal or fixed charge, and the layer was put at the interface by hand. The potentials have no explicit long-range electrostatics. PET-MAD's energies favour large dipoles more than r²SCAN's do, so it probably exaggerates differences between layers. The slab's free faces can set its gap. The melt's height is fixed by an assumed volume for each oxide, which the added thickness mostly repeats.", "note": "This is one small glass. Its step scatters from glass to glass by 0.6 to 1.2 V, depending on the layer, so only the mean of many is a prediction. A state's shares are as the DFT code divides it among the atoms, and another division would give other shares.", "zero_of_the_shifts": "The blank only adds HfO₂ to HfO₂, which should shift nothing, yet its vacuum step lies 0.26 ± 0.05 V from that of the stack with no layer, for an unknown cause. So the zero of these shifts is unsure by about that much, and those from the blank were mostly more negative than the measured ones.", "threshold_shift_of_all_cells_V": {"mean": -0.305, "standard_error": 0.062, "cells": 126, "mean_from_the_stack_with_no_layer": -0.036}, "r2SCAN": {"vacuum_step_hafnia_less_silica_eV": -1.067, "slab_gap_eV": 3.991, "highest_filled_state_shares": {"Si": 0.0, "O": 0.95, "Hf": 0.05, "Th": 0.0, "Ge": 0.0}, "lowest_empty_state_shares": {"Si": 0.01, "O": 0.53, "Hf": 0.09, "Th": 0.34, "Ge": 0.03}, "threshold_shift_V": -0.325, "largest_force_left_eV_per_angstrom": 0.09, "dopants": {"Ge": {"effective_coordination_number": 4.37, "oxygen_bond_angstrom": 1.789, "share_of_its_oxygens_on_Si": 0.11, "share_of_its_oxygens_on_Hf": 0.67}, "Th": {"effective_coordination_number": 5.74, "oxygen_bond_angstrom": 2.344, "share_of_its_oxygens_on_Si": 0.24, "share_of_its_oxygens_on_Hf": 0.56}}, "Si_O_Si_bridges": 44, "oxygens_on_one_Si": 8, "O_O_bonds": 0}, "structure_from_the_learned_potentials": {"cell_angstrom": [10.5, 10.5, 30.0], "elements": "Si O O O O O O O O O Si Si O Si O O O O O Si O O Si Si Si O O Si O O O O O Si Si Si Si O O O Si O Si O O Si O Si O O O O O O O Si Si O O Si O Si Si O O Si O O O O O Si Hf Hf O Hf Hf O O O Hf O Hf O O O O O O O O O O O Hf Hf O O O O O O O O O O O Hf O O O Hf O Hf Hf O Hf O O Hf O Hf Hf O O Hf O O Hf O O Hf Hf O Hf O O O Hf O Hf O O Hf O O O Th Th O O O O Th Ge Th O Ge O Th Th O O O O O O O", "tags": "010010000000111110100001100110100011110101010110101010110010011000011110111212122212222222211122112221121221121212111212122211122111212111121221111111111111111111111111", "positions_angstrom": [[1.001, 0.464, 6.475], [0.708, 9.32, 10.365], [0.733, 9.462, 5.848], [10.414, 1.648, 6.133], [2.466, 9.223, 12.331], [9.079, 9.995, 8.812], [3.467, 5.588, 7.687], [7.79, 6.24, 5.487], [2.524, 7.428, 5.862], [0.857, 7.606, 7.8], [3.625, 1.691, 6.938], [9.263, 5.832, 6.069], [9.558, 2.072, 12.786], [5.522, 1.273, 13.305], [6.835, 3.71, 16.412], [7.12, 6.206, 12.14], [8.498, 7.357, 14.041], [1.061, 4.887, 8.036], [0.905, 1.795, 17.833], [0.24, 6.236, 8.43], [2.949, 3.075, 7.425], [9.174, 3.035, 8.166], [0.988, 7.881, 6.197], [8.364, 5.918, 13.244], [1.958, 4.027, 11.247], [4.939, 6.402, 5.539], [7.831, 2.153, 6.109], [9.778, 2.327, 11.22], [0.095, 6.383, 10.012], [4.55, 7.909, 7.619], [4.929, 2.086, 10.285], [6.599, 3.22, 8.166], [0.977, 0.293, 8.081], [2.572, 4.368, 8.299], [6.483, 5.628, 10.697], [0.044, 10.414, 9.358], [0.324, 6.264, 11.602], [7.606, 9.064, 10.668], [10.41, 6.859, 5.477], [4.12, 0.485, 12.993], [3.802, 6.824, 6.654], [5.257, 4.623, 11.023], [9.294, 2.764, 6.543], [7.625, 4.864, 9.834], [5.089, 1.95, 6.271], [3.988, 9.673, 12.005], [2.76, 4.159, 9.845], [7.906, 3.385, 9.144], [1.722, 5.49, 11.891], [3.947, 0.714, 8.172], [5.46, 2.808, 12.817], [9.305, 6.053, 7.694], [10.441, 1.133, 10.385], [6.349, 5.993, 7.649], [4.967, 8.496, 12.447], [4.664, 3.188, 11.46], [7.565, 9.588, 9.143], [6.233, 4.165, 5.712], [0.368, 7.688, 12.316], [6.339, 5.727, 6.042], [6.504, 0.295, 8.917], [4.962, 0.671, 9.451], [0.889, 9.169, 11.973], [2.498, 0.951, 6.027], [7.126, 8.416, 8.124], [6.422, 2.822, 6.579], [9.533, 4.225, 5.817], [9.599, 5.502, 12.297], [5.846, 6.919, 9.928], [3.112, 3.207, 12.022], [4.326, 10.067, 10.46], [5.906, 7.376, 8.354], [1.823, 3.184, 20.333], [0.05, 0.425, 19.08], [0.125, 10.078, 13.077], [8.824, 7.002, 24.094], [3.726, 0.176, 18.898], [1.82, 8.256, 22.51], [3.63, 9.536, 20.828], [1.823, 0.281, 22.705], [3.573, 9.668, 22.994], [5.322, 8.256, 22.512], [7.032, 4.99, 18.999], [0.076, 5.852, 24.518], [3.573, 3.045, 24.465], [8.823, 5.529, 22.708], [0.073, 8.292, 24.467], [5.321, 3.005, 22.509], [7.069, 3.044, 24.464], [7.072, 8.294, 24.47], [3.574, 0.605, 24.518], [1.432, 1.344, 14.946], [5.821, 9.132, 15.037], [8.476, 6.254, 19.839], [3.573, 4.417, 22.994], [0.073, 9.667, 22.996], [0.15, 4.288, 20.859], [7.669, 6.301, 16.856], [0.074, 3.044, 24.463], [7.072, 0.605, 24.523], [1.823, 3.007, 22.509], [3.384, 2.054, 19.454], [0.806, 1.51, 20.456], [3.574, 5.854, 24.521], [3.356, 7.106, 19.914], [8.822, 8.256, 22.512], [5.325, 0.28, 22.704], [9.937, 0.953, 14.362], [1.626, 4.591, 18.742], [5.322, 5.531, 22.705], [3.447, 8.009, 16.707], [7.072, 9.667, 22.998], [10.287, 5.76, 17.036], [1.824, 7.001, 24.092], [5.141, 2.867, 20.421], [9.935, 2.836, 15.696], [7.112, 10.424, 18.861], [8.822, 0.28, 22.709], [5.651, 0.973, 19.841], [5.324, 1.752, 24.092], [5.903, 6.678, 19.036], [8.823, 1.752, 24.094], [5.322, 7.002, 24.094], [7.071, 5.855, 24.518], [3.508, 0.57, 16.94], [1.868, 8.328, 20.384], [6.762, 4.179, 20.774], [0.074, 0.604, 24.519], [1.824, 1.754, 24.092], [4.421, 5.43, 16.515], [7.152, 9.039, 20.546], [10.21, 5.23, 19.18], [7.071, 4.418, 22.994], [8.67, 1.005, 19.162], [0.074, 4.417, 22.993], [5.412, 3.734, 18.624], [3.586, 4.088, 20.942], [9.354, 8.966, 18.583], [9.043, 8.1, 20.355], [1.826, 5.532, 22.702], [8.636, 4.456, 16.243], [3.569, 8.295, 24.464], [8.822, 3.006, 22.51], [5.091, 7.999, 20.332], [7.344, 9.232, 17.079], [0.476, 3.439, 11.055], [0.064, 10.0, 16.081], [7.093, 8.847, 12.77], [4.874, 2.99, 16.578], [5.156, 9.157, 18.657], [8.199, 4.786, 14.33], [0.409, 7.064, 19.816], [6.317, 1.012, 17.253], [2.277, 5.931, 16.955], [1.109, 2.494, 16.272], [5.638, 7.488, 16.821], [8.198, 0.021, 14.873], [6.664, 0.013, 15.806], [1.105, 7.632, 15.739], [2.254, 9.639, 15.653], [9.424, 8.047, 16.348], [5.689, 1.386, 14.915], [8.725, 4.083, 18.347], [8.329, 2.59, 10.505], [2.368, 3.702, 16.15], [0.061, 9.45, 20.864], [6.697, 0.484, 12.59], [1.888, 9.676, 18.81]]}, "structure_after_r2SCAN": {"cell_angstrom": [10.5, 10.5, 30.0], "elements": "Si O O O O O O O O O Si Si O Si O O O O O Si O O Si Si Si O O Si O O O O O Si Si Si Si O O O Si O Si O O Si O Si O O O O O O O Si Si O O Si O Si Si O O Si O O O O O Si Hf Hf O Hf Hf O O O Hf O Hf O O O O O O O O O O O Hf Hf O O O O O O O O O O O Hf O O O Hf O Hf Hf O Hf O O Hf O Hf Hf O O Hf O O Hf O O Hf Hf O Hf O O O Hf O Hf O O Hf O O O Th Th O O O O Th Ge Th O Ge O Th Th O O O O O O O", "tags": "010010000000111110100001100110100011110101010110101010110010011000011110111212122212222222211122112221121221121212111212122211122111212111121221111111111111111111111111", "positions_angstrom": [[1.001, 0.464, 6.475], [0.71, 9.212, 10.272], [0.733, 9.462, 5.848], [10.414, 1.648, 6.133], [2.465, 9.197, 12.241], [9.079, 9.995, 8.812], [3.467, 5.588, 7.687], [7.79, 6.24, 5.487], [2.524, 7.428, 5.862], [0.857, 7.606, 7.8], [3.625, 1.691, 6.938], [9.263, 5.832, 6.069], [9.527, 1.945, 12.788], [5.59, 1.152, 13.193], [6.983, 3.369, 16.315], [7.095, 6.109, 12.124], [8.49, 7.178, 14.011], [1.061, 4.887, 8.036], [1.072, 1.409, 17.64], [0.24, 6.236, 8.43], [2.949, 3.075, 7.425], [9.174, 3.035, 8.166], [0.988, 7.881, 6.197], [8.352, 5.766, 13.182], [1.968, 3.924, 11.249], [4.939, 6.402, 5.539], [7.831, 2.153, 6.109], [9.766, 2.247, 11.234], [0.12, 6.337, 10.011], [4.55, 7.909, 7.619], [4.937, 2.038, 10.283], [6.599, 3.22, 8.166], [0.977, 0.293, 8.081], [2.572, 4.368, 8.299], [6.448, 5.585, 10.672], [0.049, 10.374, 9.345], [0.355, 6.161, 11.589], [7.639, 8.981, 10.628], [10.41, 6.859, 5.477], [4.164, 0.419, 12.877], [3.802, 6.824, 6.654], [5.242, 4.567, 11.017], [9.294, 2.764, 6.543], [7.617, 4.858, 9.82], [5.089, 1.95, 6.271], [4.002, 9.594, 11.922], [2.746, 4.108, 9.842], [7.906, 3.385, 9.144], [1.736, 5.381, 11.913], [3.947, 0.714, 8.172], [5.501, 2.719, 12.81], [9.305, 6.053, 7.694], [10.441, 1.054, 10.409], [6.349, 5.993, 7.649], [4.962, 8.4, 12.353], [4.684, 3.122, 11.466], [7.565, 9.588, 9.143], [6.233, 4.165, 5.712], [0.454, 7.579, 12.297], [6.339, 5.727, 6.042], [6.504, 0.295, 8.917], [4.963, 0.64, 9.437], [0.902, 9.062, 11.874], [2.498, 0.951, 6.027], [7.126, 8.416, 8.124], [6.422, 2.822, 6.579], [9.533, 4.225, 5.817], [9.596, 5.416, 12.232], [5.817, 6.882, 9.917], [3.136, 3.127, 12.023], [4.326, 9.985, 10.377], [5.906, 7.376, 8.354], [1.986, 2.783, 20.13], [0.177, 0.058, 18.868], [0.033, 9.939, 12.9], [8.987, 6.56, 23.906], [3.926, -0.199, 18.755], [1.983, 7.815, 22.322], [3.763, 9.143, 20.631], [1.986, -0.16, 22.516], [3.736, 9.227, 22.806], [5.486, 7.815, 22.324], [7.187, 4.599, 18.853], [0.239, 5.411, 24.33], [3.736, 2.604, 24.277], [8.986, 5.088, 22.52], [0.236, 7.85, 24.278], [5.484, 2.564, 22.32], [7.232, 2.603, 24.276], [7.235, 7.853, 24.281], [3.737, 0.164, 24.33], [1.498, 0.975, 14.799], [5.799, 8.864, 14.919], [8.641, 5.858, 19.708], [3.736, 3.976, 22.805], [0.236, 9.225, 22.808], [0.325, 3.897, 20.674], [7.816, 5.983, 16.742], [0.237, 2.602, 24.275], [7.235, 0.163, 24.335], [1.986, 2.565, 22.32], [3.565, 1.676, 19.262], [0.986, 1.091, 20.244], [3.737, 5.413, 24.333], [3.498, 6.718, 19.729], [8.985, 7.815, 22.324], [5.488, -0.161, 22.516], [9.949, 0.71, 14.277], [1.757, 4.173, 18.538], [5.485, 5.09, 22.517], [3.565, 7.612, 16.592], [7.236, 9.226, 22.81], [10.429, 5.384, 16.855], [1.988, 6.56, 23.904], [5.312, 2.461, 20.249], [10.063, 2.555, 15.563], [7.319, 10.022, 18.692], [8.985, -0.161, 22.521], [5.817, 0.563, 19.685], [5.487, 1.31, 23.904], [6.056, 6.282, 18.883], [8.986, 1.311, 23.905], [5.485, 6.56, 23.906], [7.234, 5.414, 24.33], [3.692, 0.243, 16.812], [2.016, 7.951, 20.164], [6.944, 3.758, 20.613], [0.237, 0.163, 24.331], [1.987, 1.312, 23.904], [4.532, 5.085, 16.37], [7.302, 8.656, 20.41], [10.36, 4.839, 19.006], [7.234, 3.976, 22.805], [8.816, 0.702, 18.949], [0.237, 3.976, 22.805], [5.561, 3.386, 18.491], [3.745, 3.673, 20.761], [9.343, 8.675, 18.472], [9.178, 7.701, 20.203], [1.989, 5.09, 22.514], [8.752, 4.142, 16.093], [3.732, 7.854, 24.276], [8.985, 2.565, 22.322], [5.239, 7.597, 20.152], [7.45, 8.864, 16.863], [0.485, 3.342, 11.085], [0.053, 9.719, 16.03], [7.109, 8.73, 12.711], [4.981, 2.682, 16.457], [5.321, 8.755, 18.485], [8.21, 4.587, 14.216], [0.564, 6.723, 19.476], [6.434, 0.644, 17.146], [2.357, 5.597, 16.781], [1.238, 2.161, 16.099], [5.743, 7.099, 16.654], [8.197, -0.258, 14.678], [6.709, -0.306, 15.679], [1.191, 7.356, 15.659], [2.315, 9.342, 15.707], [9.5, 7.72, 16.245], [5.798, 1.128, 14.803], [8.878, 3.72, 18.179], [8.339, 2.578, 10.498], [2.499, 3.352, 15.957], [0.225, 9.036, 20.671], [6.72, 0.373, 12.411], [2.041, 9.285, 18.547]]}, "run_times": ["melt and quench of 2 cells with the learned potential PET-MAD, 64 runs (168 atoms): 3,576 to 6,918 s each on 4 vCPUs (AMD EPYC, Intel Xeon).", "r²SCAN relaxation, 127 runs (168 atoms): 183 to 1,219 s each on 16 vCPUs (AMD EPYC, Intel Xeon).", "HSE06 single point, 4 runs (168 atoms): 518 to 1,259 s each on 16 vCPUs (AMD EPYC, Intel Xeon)."]}